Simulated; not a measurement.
{"formula": "SrPd4Cu2Ga", "space_group": "R-3m", "property": "relaxed structure and formation energy", "method": {"name": "r²SCAN", "program": "dft", "known_error": "On alloys and other crystals with few anions or none in our tests, it missed measured formation enthalpies by 0.05 eV per atom and volumes by 1.5% on average. Its competing phases and elements may have used any of our builds. Put on one zero, their energies agreed within 0.13 meV per atom in nine of ten, but about one magnetic run in fifty ended in another state."}, "notes": ["A learned potential took the relaxation's first steps, and DFT finished it. No distortion of lower symmetry was looked for, except any that an order of spins or orbitals brings, so the crystal may be unstable against one.", "The hull is built from a list of measured and predicted phases of these elements, in the same method. Most of those were relaxed by a learned potential and then loosely by DFT, which in a few left the potential's cell as it was.", "In our tests the cohesive energies of 22 transition metals missed by 0.4 eV per atom on average, and a compound carries its elements' errors in proportion.", "The states at the Fermi level are averaged over about 0.1 eV.", "A label such as Pd1 counts that element's sites, in the structure's order.", "The formation energy is relative to fcc Sr (ferromagnetic in r²SCAN, unlike the real metal; the moments lower that metal by about 8 meV per Sr atom), fcc Pd (ferromagnetic in r²SCAN, unlike the real metal; the moments lower that metal by about 10 meV per Pd atom), fcc Cu and α-Ga.", "Our list of phases has no other structure of this formula, so none was compared."], "structure": {"cell": {"a": 4.256, "c": 26.251}, "sites": [["Sr", "3a", 0, 0, 0], ["Pd", "6c", 0, 0, 0.133], ["Pd", "6c", 0, 0, 0.4073], ["Cu", "6c", 0, 0, 0.2388], ["Ga", "3b", 0, 0, 0.5]], "relaxed_in": "r²SCAN", "before_relaxation": {"source": "a calculated one from the Alexandria database", "space_group": "R-3m", "cell": {"a": 4.325, "c": 26.22}, "sites": [["Sr", "3a", 0, 0, 0], ["Pd", "6c", 0, 0, 0.1324], ["Pd", "6c", 0, 0, 0.4064], ["Cu", "6c", 0, 0, 0.2395], ["Ga", "3b", 0, 0, 0.5]]}}, "values": {"formation_energy_eV_per_atom": -0.399, "energy_above_hull_meV_per_atom": 105, "cohesive_energy_eV_per_atom": 4.0, "band_gap_eV": 0.0, "states_at_fermi_level_per_eV_per_atom": 0.26, "unenhanced_sommerfeld_coefficient_mJ_per_K2_per_mol_of_atoms": 0.6, "density_g_per_cm3": 8.59, "volume_Å3_per_atom": 17.16, "magnetic_order": "none", "dimensions_of_bonding": 3, "is_polar": false, "nearest_neighbours_Å": {"Pd–Ga": 2.43, "Pd–Cu": 2.52, "Sr–Pd": 3.13}, "neighbours": {"Sr": "8 Pd (6 at 3.13 and 2 at 3.49 Å) and 6 Cu at 3.49 Å", "Pd1": "3 Ga at 2.61 Å, 4 Cu (3 at 2.66 and 1 at 2.78 Å), 6 Pd (3 at 2.90 and 3 at 3.03 Å) and 1 Sr at 3.49 Å", "Pd2": "1 Ga at 2.43 Å, 3 Cu at 2.52 Å, 3 Pd at 2.90 Å and 3 Sr at 3.13 Å", "Cu": "7 Pd (3 at 2.52, 3 at 2.66 and 1 at 2.78 Å), 3 Ga at 3.10 Å and 3 Sr at 3.49 Å", "Ga": "8 Pd (2 at 2.43 and 6 at 2.61 Å) [cube]"}, "lowest_mixture_of_other_formulas": [{"formula": "Pd4Cu3Ga", "space_group": "I4/mmm", "share_of_atoms": 0.351, "formation_energy_eV_per_atom": -0.349, "structure_is_from": "Alexandria"}, {"formula": "SrPd3Ga2", "space_group": "P6/mmm", "share_of_atoms": 0.243, "formation_energy_eV_per_atom": -0.812, "structure_is_from": "OQMD"}, {"formula": "Sr3Pd7Cu2", "space_group": "R-3m", "share_of_atoms": 0.203, "formation_energy_eV_per_atom": -0.534, "structure_is_from": "Alexandria"}, {"formula": "Sr2Pd5Cu5", "space_group": "Pmmm", "share_of_atoms": 0.203, "formation_energy_eV_per_atom": -0.372, "structure_is_by_analogy": true}], "energy_above_that_mixture_meV_per_atom": 105}, "notes_on_the_results": {"notes": ["No lower state came from starting with parallel spins."]}, "run_times": {"relaxation_and_ground_state": ["The learned potential PET-MAD, first guess at the structure, which DFT may not use (8 atoms): 11 s on 4 vCPUs (Intel Xeon).", "r²SCAN single point, 5 runs (8 atoms): from 11 s (81 k-points, spin-polarised) to 23 s (722 k-points) on 4 vCPUs (Intel Xeon), summing to 83 s.", "r²SCAN relaxation (8 atoms, 338 k-points, 6 steps): 13 s on 16 vCPUs (Intel Xeon).", "r²SCAN single point with band energies (8 atoms, 392 k-points, bands at 180 k-points): 7 s on 16 vCPUs (AMD EPYC).", "Together these used 12 vCPU-minutes."]}}